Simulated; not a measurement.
{"formula": "Mn2(PO4)Cl", "space_group": "Pna2_1", "property": "spontaneous polarisation and its reversal", "method": {"name": "r²SCAN+U (U = 1.7 eV on Mn), by the Berry phase along a path from a relaxed non-polar structure, at 0 K", "program": "The DFT code, with our own scripts for that structure, the path, the branch and the barrier", "known_error": "In our tests on 22 ferroelectric phases, the polarisation at 0 K was typically 28% from the one measured at finite temperature and usually too high, by half or more in all five with barriers under 5 meV per atom. At worst it was 6.6 times the measured one in SrBi₂Ta₂O₉ and 3.5 times in Sn₂P₂S₆, or 1.9 and 2.3 times other published values, which we took up only after seeing those misses. No measurement tests the barrier or the field."}, "notes": ["The polarisation is the change from the reference, a non-polar structure halfway to the reversed crystal, on the one branch that the Berry phase follows over 11 points of a path from there to the crystal, which are interpolated and not relaxed. It is the charge that this route carries, and one that moves other atoms, or turns whole molecules, can give another size or the opposite sign.", "The reference was relaxed with its symmetry held, and is given with its own axes, origin and order of sites.", "The ideal field comes from the path's steepest slope of the energy against the polarisation, with the whole crystal turning over at once. Real crystals switch at far lower fields, by moving the walls between domains, if they don't break down first.", "Of six far references that were found, DFT was given only the two that a learned potential, PET-OMat, chose after relaxing each itself. No value here is the potential's.", "References were sought only in the crystal's primitive cell. An antipolar order that needs a larger cell wasn't tried, and could lie far lower, even below the crystal.", "The remaining notes are on the crystal's structure and ground state.", "In our tests on oxides of divalent Mn or Ni, the gap in r²SCAN with a U was mostly too narrow, by up to 1.8 eV.", "r²SCAN+U can choose the wrong magnetic order, or give one to a crystal that really has none."], "caution": "Some of these results are doubtful; see the notes after them.", "structure": {"cell": {"a": 11.416, "b": 8.097, "c": 4.916}, "sites": [["Mn", "4a", 0.1201, 0.1043, 0], ["Mn", "4a", 0.1241, 0.6539, 0.0039], ["P", "4a", 0.1637, 0.878, 0.4544], ["O", "4a", 0.0444, 0.8756, 0.3015], ["O", "4a", 0.1494, 0.8782, 0.7645], ["O", "4a", 0.2258, 0.0358, 0.355], ["O", "4a", 0.2287, 0.7227, 0.3544], ["Cl", "4a", 0.066, 0.3788, 0.2637]], "relaxed_in": "r²SCAN+U (U = 1.7 eV on Mn)", "starting_structure": "a measured one from the Crystallography Open Database"}, "values": {"spontaneous_polarisation_μC_per_cm2": 32.0, "switching_barrier_upper_bound_meV_per_atom": 74.3, "polar_well_depth_upper_bound_meV_per_atom": 55.8, "ideal_switching_field_upper_bound_MV_per_cm": 90.1, "its_components_along_the_axes_μC_per_cm2": {"c": 31.9}, "quanta_between_branches_μC_per_cm2": {"c": 17.3}, "shifts_along_the_polarisation_Å": {"Mn1": 0.28, "Mn2": 0.3, "P": 0.05, "O1": 0.46, "O2": 0.41, "O3": -0.44, "O4": -0.44, "Cl": -0.89}, "reference_band_gap_eV": 4.36, "reference_energy_above_the_crystal_meV_per_atom": 55.8, "reference_structure": {"space_group": "Pnma", "cell": {"a": 9.774, "b": 5.248, "c": 8.427}, "sites": [["Mn", "4c", 0.092, 0.25, 0.1659], ["Mn", "4c", 0.1162, 0.25, 0.5679], ["P", "4c", 0.3174, 0.25, 0.8917], ["O", "4c", 0.193, 0.25, 0.7875], ["O", "4c", 0.2844, 0.25, 0.07], ["O", "8d", 0.087, 0.5134, 0.3635], ["Cl", "4c", 0.3881, 0.25, 0.4952]]}}, "ground_state": {"method": "r²SCAN+U", "program": "dft", "energy_above_hull_meV_per_atom": 0, "magnetic_order": "antiferromagnetic"}, "notes_on_the_results": {"notes": ["The shifts of the crystal's sites run from the reference to the crystal, and are measured from the mean of the O atoms. The largest shift in any direction is 1.40 Å, of Cl.", "The path has a hump, 42% of the way from the crystal to the reference. It may be far smaller or absent on a better path, and another route could be easier. Without the hump, the barrier would be the reference's own height.", "The path has a gap at every point that was calculated.", "Another reference, in space group Pnma, lies 291 meV per atom above the crystal. Its unrelaxed path's barrier is 291 meV per atom. By that route the polarisation would be 101 μC/cm² along +c, since other atoms end in other places, and so more or less charge is carried across the crystal.", "The search went on to far references, which take a large shear, or a shift of over 1.2 Å for some atom or 0.56 Å as a root mean square. Their paths' values are printed only for comparison, since a real crystal may well not switch by so long a route.", "A far one, in space group Pnna, lies 733 meV per atom above the crystal. Its unrelaxed path's barrier is 884 meV per atom, and it carries 54.7 μC/cm².", "A far one, in space group Pnma, lies 632 meV per atom above the crystal. It gives no polarisation, since its moments aren't the crystal's."]}, "run_times": {"this_property": ["r²SCAN+U relaxation, 8 runs (32 atoms, spin-polarised): from 16 s (24 k-points, 2 steps) to 2.1 min (24 k-points, 20 steps) on 16 vCPUs (AMD EPYC), summing to 6.9 min.", "r²SCAN+U single point, 4 runs (32 atoms, spin-polarised): from 33 s (90 k-points) to 39 s (96 k-points) on 16 vCPUs (AMD EPYC), summing to 2.4 min.", "r²SCAN+U single point with band energies, 10 runs (32 atoms, spin-polarised): from 40 s (108 k-points, bands at 20 k-points) to 97 s (96 k-points, bands at 71 k-points) on 16 vCPUs (AMD EPYC), summing to 10 min.", "r²SCAN+U single point with Berry-phase polarisation, 39 runs (32 atoms, spin-polarised): from 19 s (45 k-points) to 46 s (63 k-points) on 16 vCPUs (AMD EPYC), summing to 20 min.", "The learned potential PET-OMat, screening of polarisation-switching paths (32 atoms, 6 paths): 47 s on 4 vCPUs (Intel Xeon).", "Together these used 11 vCPU-hours."]}}